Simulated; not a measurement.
{"formula": "Sr2ZrSe4", "space_group": "Pbam", "property": "lattice thermal conductivity", "of": {"temperature_K": 300}, "method": {"name": "harmonic phonons by finite displacements in r²SCAN+rVV10", "program": "Our DFT code for the forces and phonopy 4.13 for the interpolation, with our own scripts for the force constants and sums", "known_error": "In our tests of r²SCAN, 11 of 136 crystals with a measured structure had an imaginary mode, and in 7 crystals whose lowest mode was at 20i to 73i cm⁻¹, VASP's lay within 9 cm⁻¹ of it."}, "notes": ["The remaining notes are on the crystal's structure and ground state.", "The gap in r²SCAN+rVV10 is typically 20 to 30% too narrow, by our tests."], "caution": "Some of these results are doubtful; see the notes after them.", "structure": {"cell": {"a": 7.644, "b": 12.367, "c": 4.166}, "sites": [["Sr", "4g", 0.0935, 0.319, 0], ["Zr", "2b", 0, 0, 0.5], ["Se", "4g", 0.2254, 0.0508, 0], ["Se", "4h", 0.1215, 0.7995, 0.5]], "relaxed_in": "r²SCAN+rVV10", "starting_structure": "a calculated one from the Alexandria database"}, "values": {"conductivity_W_per_m_K": null}, "ground_state": {"method": "r²SCAN+rVV10", "program": "our DFT code", "energy_above_hull_meV_per_atom": 34, "magnetic_order": "none"}, "notes_on_the_results": {"notes": ["No conductivity was calculated, since the Boltzmann equation needs every phonon to be real.", "There are imaginary modes at 4 of the 8 wavevectors that were calculated. The lowest calculated mode is 26i cm⁻¹ at Γ. It has 82% of its kinetic energy on Zr, and moves the atoms mostly along c. Zr moves furthest. So the crystal would distort at 0 K, unless zero-point motion prevents it. Heat can make such a structure stable, which harmonic phonons can't show."]}, "run_times": {"this_property": ["Our DFT code, r²SCAN+rVV10 single point (14 atoms, 64 k-points): 26 s on 4 vCPUs (AMD EPYC).", "Our DFT code, r²SCAN+rVV10 single point, 62 runs: from 11 s (14 atoms, 64 k-points) to 45 s (28 atoms, 32 k-points) on 16 vCPUs (AMD EPYC), summing to 27 min.", "Our DFT code, r²SCAN DFPT permittivity and Born charges with their ground state (14 atoms, 60 k-points, further k-points of its own for the field's response): 67 s on 16 vCPUs (AMD EPYC).", "phonopy, phonon spectrum and thermal properties from given force constants (14 atoms): 3 s on 4 vCPUs (AMD EPYC).", "phonopy, phonon density of states from given force constants (14 atoms): 2 s on 4 vCPUs (AMD EPYC).", "Together these used 7.5 vCPU-hours."]}}